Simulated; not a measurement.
{"formula": "Ni2ZrSn", "space_group": "Fm-3m", "property": "orbital make-up of the electronic states", "method": {"name": "r²SCAN, with Löwdin's projections of the states", "program": "our DFT code", "known_error": "In our tests on 61 crystals, our DFT code and VASP agreed within 0.05 eV on a centre and 1 point on a share nine times in ten, but another choice of orbitals often changes a share by 10 to 60% of itself, and typically moves a centre by 0.1 eV, or by 0.3 for an early metal's d and 0.7 for a metal's p."}, "notes": ["Our DFT code projects the states on free atoms' orbitals, made orthogonal by Löwdin's method, and our own script averages over energy, so counts and shares are approximate.", "A shell's centre is the mean energy of the middle 80% of its filled states, over all its element's atoms, and its marks are the means around their 10% and 90% points. Its count includes its share of the bonds, so a formally empty shell has one too.", "Energies are from the Fermi level, and states are counted down to −12 eV, or −17 for Zr 4d, Sn 5s and Sn 5p. A shell may have gaps between its marks, so its centre is a mean and needn't be a level. Weight in a distant band can pull a mark far out, and the centre too.", "Densities of states are of both spins, and are converged to about 5%, except beside narrow peaks and in dips. Those at the Fermi level are averaged over about 0.1 eV, so beside a steep edge they take in its tail.", "The rest of the states lies in shells that aren't named, such as most elements' outer s, or in no orbital, as between the atoms. Most metals' empty p shells aren't projected on, so their neighbours' counts and shares take in part of that weight.", "These states are calculated without spin–orbit coupling, which would split Sn 5p.", "The remaining notes are on the crystal's structure and ground state.", "A real form can lie above another if it is made at high pressure or temperature. DFT can also misrank two forms, as r²SCAN puts rutile above anatase, and hcp Co above bcc."], "structure": {"cell": {"a": 6.264}, "sites": [["Ni", "8c", 0.25, 0.25, 0.25], ["Zr", "4a", 0, 0, 0], ["Sn", "4b", 0.5, 0.5, 0.5]], "relaxed_in": "r²SCAN", "starting_structure": "a measured one from the Crystallography Open Database"}, "values": {"filled_shells": {"Ni 3d": {"electrons_per_atom": 8.9, "centre_eV": -1.96, "lower_mark_eV": -3.2, "upper_mark_eV": -0.7}, "Zr 4d": {"electrons_per_atom": 3.3, "centre_eV": -2.89, "lower_mark_eV": -6.0, "upper_mark_eV": -0.6}, "Sn 5s": {"electrons_per_atom": 1.3, "centre_eV": -8.8, "lower_mark_eV": -9.9, "upper_mark_eV": -5.3}, "Sn 5p": {"electrons_per_atom": 3.2, "centre_eV": -3.94, "lower_mark_eV": -5.8, "upper_mark_eV": -1.2}}, "states_at_the_fermi_level_per_eV_per_atom": 0.51, "mean_states_per_eV_per_atom_in_ranges_from_the_fermi_level": {"−1.5 to 0 eV": 0.82, "−0.3 to 0 eV": 0.79, "0 to 0.3 eV": 0.36, "0 to 1.5 eV": 0.34}, "shares_at_the_fermi_level_percent": {"Ni 3d": 54, "Zr 4d": 28, "Sn 5p": 11, "Sn 5s": 1, "the rest": 7}, "states_at_the_fermi_level_per_eV_per_atom_of_its_element": {"Ni 3d": 0.54, "Zr 4d": 0.57, "Sn 5s": 0.015, "Sn 5p": 0.22}}, "ground_state": {"method": "r²SCAN", "program": "our DFT code", "energy_above_hull_meV_per_atom": 76, "magnetic_order": "none"}, "notes_on_the_results": {"notes": ["Within 1.5 eV of the Fermi level the density of states, per eV and atom and averaged over about 0.1 eV, is highest (2.35) at the lower end of that range. Within 1.5 eV of the Fermi level it is lowest (0.10) at −1.15 eV.", "The remaining notes are on the crystal's structure and ground state.", "Another structure of this formula, one from Alexandria in space group P6_3/mmc, lies 31 meV per atom below the crystal."]}, "run_times": {"this_property": ["Our DFT code, r²SCAN single point with density of states (4 atoms, 10×10×10 k-mesh, 18×18×18 k-mesh for the density of states): 9 s on 4 vCPUs (AMD EPYC)."]}}